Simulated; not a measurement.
{"material": "amorphous In₈₁Zn₁₂Al₇ oxide", "nominal_atomic_percent": {"Al": 2.87, "In": 33.2, "O": 59.02, "Zn": 4.92}, "how_its_cells_were_made": "The learned potential PET-MAD-S 1.6 cooled 6 melts of about 100 atoms (starting temperature 3100 to 3500 K) at 70 to 610 K/ps, with its pressure corrected to DFT's, to 45% of their starting temperature, and then to 300 K in a few ps. VASP, in r²SCAN+rVV10 without spin, then relaxed each glass's atoms and volume at 0 K. Springs kept the hot anions from pairing. So fast a quench leaves more disorder than a real glass has, and the composition may really crystallise or unmix.", "cell": "Number 6 of 6. One cell's values scatter about the glass's.", "atoms_in_the_cell": {"Al": 3, "In": 33, "O": 59, "Zn": 5}, "structure": {"method": "A learned potential's quench, last relaxed in r²SCAN+rVV10 by our DFT code.", "cubic_cell_side_angstrom": 10.929, "positions_angstrom": {"Al": [[4.41, 9.66, 4.97], [0.79, 7.35, 2.03], [5.66, 6.68, 10.69]], "In": [[10.25, 6.04, 5.06], [3.45, 1.95, 4.13], [2.27, 6.99, 5.81], [2.96, 10.53, 7.37], [0.62, 9.42, 10.28], [3.54, 8.92, 10.39], [9.06, 0.56, 10.17], [6.39, 9.25, 0.51], [7.46, 5.97, 2.45], [7.4, 6.07, 7.82], [7.68, 3.35, 4.76], [5.11, 5.16, 5.09], [2.48, 3.78, 6.65], [0.04, 9.76, 5.0], [9.94, 3.63, 0.45], [9.94, 8.3, 7.75], [10.56, 0.93, 7.36], [9.39, 9.24, 2.26], [9.22, 6.62, 10.56], [1.89, 2.31, 9.28], [1.67, 6.04, 10.01], [4.14, 7.14, 2.71], [7.91, 0.16, 5.17], [5.39, 0.94, 9.73], [10.36, 4.6, 7.82], [6.75, 9.3, 8.15], [3.89, 1.33, 1.35], [7.33, 8.06, 5.07], [0.27, 1.29, 1.61], [7.47, 2.96, 7.79], [7.09, 1.31, 2.02], [1.79, 4.53, 2.89], [4.6, 4.04, 9.79]], "O": [[8.88, 1.85, 0.86], [7.18, 7.21, 0.69], [5.13, 1.17, 3.02], [2.32, 10.36, 9.43], [0.32, 7.91, 5.95], [8.44, 4.48, 8.76], [3.67, 9.01, 3.5], [5.56, 8.32, 9.64], [6.46, 4.26, 3.32], [5.61, 2.67, 8.56], [6.83, 4.62, 6.28], [10.74, 5.0, 9.95], [4.33, 3.23, 5.56], [5.91, 6.85, 3.82], [0.65, 6.24, 3.48], [6.25, 7.56, 6.88], [6.93, 1.77, 6.13], [5.1, 10.75, 7.94], [3.61, 2.13, 10.4], [8.35, 9.5, 6.76], [5.05, 5.18, 0.6], [3.77, 0.31, 5.42], [3.04, 7.32, 9.16], [1.01, 5.34, 6.5], [9.34, 6.36, 6.95], [8.97, 9.48, 4.25], [9.61, 3.96, 5.33], [0.32, 2.03, 10.57], [8.26, 7.7, 9.04], [10.11, 0.87, 5.29], [1.75, 6.0, 1.21], [1.7, 3.1, 4.66], [0.55, 8.99, 3.12], [5.93, 2.27, 0.59], [8.91, 1.63, 8.39], [4.67, 7.77, 0.9], [0.08, 3.21, 2.38], [1.02, 10.46, 6.69], [1.87, 8.62, 0.91], [6.17, 9.78, 4.96], [7.56, 10.17, 1.86], [0.53, 2.83, 7.65], [3.25, 5.84, 4.02], [3.76, 5.71, 6.64], [10.13, 7.61, 1.24], [2.11, 0.73, 2.41], [8.67, 5.09, 1.01], [8.2, 1.66, 3.67], [10.21, 10.23, 8.87], [4.65, 10.53, 0.34], [10.36, 10.47, 0.8], [3.0, 1.82, 7.57], [0.13, 7.57, 9.45], [3.56, 8.67, 6.27], [7.17, 10.61, 9.89], [2.62, 4.35, 9.06], [3.42, 3.28, 2.36], [5.69, 5.76, 9.11], [8.59, 6.76, 4.01]], "Zn": [[4.5, 7.02, 7.89], [5.27, 3.76, 1.87], [4.95, 1.66, 6.73], [10.75, 2.6, 4.54], [2.26, 9.76, 2.49]]}}, "density": {"method": "The volume that VASP's r²SCAN+rVV10 gave after the learned potential's quench.", "known_error": "It was 4% from the measured density (root mean square) in 45 oxide glasses and dense films.", "g_per_cm3": 6.54}, "thermal_conductivity": {"method": "Calculated by the harmonic theory of Allen and Feldman, in r²SCAN+rVV10 without spin, by our plane-wave PAW DFT code. That relaxed the cell's atoms again at its volume, to 0.003 eV/Å, and found its force constants by perturbation theory, at 500 eV and Γ. They were interpolated to 4×4×4 wavevectors, with the long-ranged forces of the Born charges. A mode's diffusivity sums its couplings to the others by the heat flux, and we gave that sum's delta function a Gaussian's standard deviation of 1 meV, which is four spacings of the lower half of the modes. The modes have Bose–Einstein statistics, and the structure is frozen at every temperature. Anharmonicity, the long free paths of sound waves, any electrons' heat and a film's interfaces are left out.", "known_error": "It usually reads low, and it failed its check on films. For about 55 bulk oxide glasses at room temperature, it gave a median 0.8 of the measured value, and 0.65 to 1.1 for eight in ten. About a quarter of those were measured as diffusivities, which we multiplied by our own heat capacities. For 19 oxide and nitride films the median was 0.8 too, but that range was 0.5 to 1.6, and it predicted the changes between one laboratory's films no better than assuming none. In–Zn and In–Ga–Zn oxides read 0.45 to 0.75, and no oxide of Hf or Zr could be checked. Other temperatures are nearly unchecked, and the cold values can be much lower still, as Si₃N₄'s was at 100 K.", "at_300_k_w_per_m_k": 0.819, "along_x_y_and_z_at_300_k_w_per_m_k": [0.826, 0.863, 0.768], "by_temperature_w_per_m_k": {"100 K": 0.463, "150 K": 0.606, "200 K": 0.705, "250 K": 0.773, "300 K": 0.819, "400 K": 0.875, "500 K": 0.904, "600 K": 0.921}}, "dielectric_response": {"method": "Perturbation theory in r²SCAN+rVV10 by our DFT code, on a shifted 2×2×2 mesh, with the ions' part from the harmonic modes at Γ. One soft mode can dominate that part in a cell.", "known_error": "These weren't themselves checked against measurements. In 356 oxide cells both constants were a median 2% above those of a method in VASP, whose static constant erred by about 25% against measured oxides. That one was 1.6 to 1.8 times too high for five of nine films with much La or Zr, and only 0.4 to 0.6 of the four highest measured constants, those of Nb₂O₅, SrTa₂O₆, LaLuO₃ and a bismuth borate.", "electronic_dielectric_constant": 4.4, "static_dielectric_constant": 14.6, "mean_born_charges_e": {"Al": 2.88, "In": 3.23, "O": -2.14, "Zn": 2.22}}, "notes_on_the_results": {"remarks": ["3 of the 6 melts showed Bragg peaks at first, and ended amorphous only when cooled again, faster."]}, "run_times": ["r²SCAN+rVV10 relaxation, perturbation theory with a field and Allen–Feldman sums in our DFT code (100 atoms): 652 s on 16 vCPUs (AMD EPYC)."]}